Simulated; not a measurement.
{"formula": "Ti4VCo3", "space_group": "Pmmm", "property": "magnetocrystalline anisotropy and orbital moments", "method": {"name": "r²SCAN with spin–orbit coupling, in the projected form, by second variation, summed by tetrahedra", "program": "dft", "known_error": "On 20 ferromagnetic metals in our tests, given their measured structures and orders, it had the measured easy direction for 16 and the anisotropy constant within a factor of two for 10, but another order can reverse its sign. r²SCAN has no unique form for spins that can tilt. On 60 random magnets with small cells, in the DFT code but with smearing, older PAW data and coarser k-meshes, the spin–orbit part in its multicollinear form, which we trust less, differed from the projected form's by a median of 21%, and had the other sign for 6. In the projected form, second variation came within 10% of self-consistent runs for 56 of the 58 of those that had both."}, "notes": ["The anisotropy is for 0 K, and includes the dipolar energy. We haven't tested the orbital moments against measurements.", "The remaining notes are on the crystal's structure and ground state.", "r²SCAN puts the magnetic metals Cr, Fe and Co too low in energy beside many of their compounds, so one that has been made can seem unstable, most of all where that element is among its competing phases.", "r²SCAN can give a metal moments that are too large, or that the real one lacks, and can choose the wrong order."], "values": {"anisotropy_constant_MJ_per_m3": 0.14, "anisotropy_energy_meV_per_magnetic_atom": 0.024, "easy_axis": "a", "hard_axis": "c", "direction_is_clear_of_the_k_point_error": true, "orbital_moments_μB": {"spins along a": {"Ti1": -0.007, "Ti2": -0.011, "Ti3": -0.009, "V": -0.019, "Co1": 0.044, "Co2": 0.041}, "spins along b": {"Ti1": -0.011, "Ti2": -0.01, "Ti3": -0.011, "V": -0.018, "Co1": 0.043, "Co2": 0.042}}}, "structure": {"cell": {"a": 3.042, "b": 4.26, "c": 8.568}, "sites": [["Ti", "1a", 0, 0, 0], ["Ti", "1c", 0, 0, 0.5], ["Ti", "2r", 0, 0.5, 0.2583], ["V", "1f", 0.5, 0.5, 0], ["Co", "1h", 0.5, 0.5, 0.5], ["Co", "2s", 0.5, 0, 0.2521]], "relaxed_in": "r²SCAN", "starting_structure": "a calculated one from the Alexandria database"}, "ground_state": {"method": "r²SCAN", "program": "dft", "energy_above_hull_meV_per_atom": 32, "magnetic_order": "ferrimagnetic"}, "notes_on_the_results": {"notes": ["In the calculated order, spins are parallel out to 3.01 Å, and opposed in all of the Co2–V pairs at 3.03 Å and in none of the Co1–Co1 pairs at 3.04 Å. An element's sites are numbered as they come in the structure. The real crystal's pattern can be another.", "Spin–orbit coupling is added to the collinear state by second variation. In r²SCAN the spin moments within atomic spheres are Ti1 0.21, Ti2 0.31, Ti3 0.26, V 1.71, Co1 −1.45, Co2 −1.30 μB. The magnetic atoms are taken to be those of V, Co1 and Co2.", "The easiest direction is a. Spins along b cost 0.0242 meV per magnetic atom more, and along c, the hardest, 0.0361. The barrier between the first two is K = 0.140 MJ/m³, to within about 0.003 from the k-points and how they are summed.", "In meV per magnetic atom, the energy along b less that along a is made of +0.0145 from spin–orbit coupling in second variation with smearing, +0.0003 from removing the smearing and +0.0094 from the dipolar fields between the atoms (without a sample's shape). Half the change in each element's spin–orbit energy is Ti +0.0035, V −0.0027, Co +0.0133. That splits what two elements cause together equally between them, and would add up to the first part if second order were exact.", "Orbital moments are means over a site's atoms, projected on orthogonalised (Löwdin) atomic orbitals, in second variation, and positive where parallel to the atom's spin.", "The dipolar part is summed over the spin density of the run without spin–orbit coupling. It leaves out each atom's field on itself, taking an atom to be all the points that lie nearest to it. With touching spheres as the atoms, it would be +0.0090 meV per magnetic atom, in place of +0.0094.", "In its projected form, r²SCAN sees the spin density only along the direction that is being tested, so a tilt of the spins away from that direction has no exchange field.", "The finest k-mesh has 3,920 points. The directions' energies are summed on it by tetrahedra, which have no smearing but converge more slowly with the k-mesh. The density, the spin and orbital moments and the elements' shares have a Gaussian smearing of 0.1 eV. The PAW data and the cutoff, of 561 eV, are the defaults of the DFT code."]}, "run_times": {"this_property": ["r²SCAN single point (8 atoms, 490 k-points, spin-polarised): 89 s on 4 vCPUs (Intel Xeon).", "NumPy and SciPy, dipolar sum over the spin density: 10 s on 4 vCPUs (Intel Xeon).", "r²SCAN single point with force-theorem magnetic anisotropy, continued from the converged state (8 atoms, 490 k-points, 3,920-point k-mesh for the non-self-consistent bands, spin-polarised): 14 min on 4 vCPUs (Intel Xeon).", "Together these used 61 vCPU-minutes."]}}